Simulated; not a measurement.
{"formula": "Ag4Au2In", "space_group": "C2/m", "property": "optical response and colour of a metal", "method": {"name": "r²SCAN", "program": "dft", "known_error": "In our tests on 21 metals, its reflectance near 633 nm missed the measured one by 4 percentage points in the median, but by 19 to 28 in copper, TiN and AuAl₂, and in an earlier test by 38 in VN."}, "notes": ["The spectrum is that of independent particles, without local fields or spin–orbit coupling. The free electrons' damping isn't calculated, but taken as 0.1 eV. The transitions between bands are smeared by 0.1 eV, and their lifetimes, which would smooth peaks and dips, are left out.", "A reflectance is a flat surface's at normal incidence, and the colour is that of its mirror reflection in daylight. They and ε are means over polarisations. The film is free-standing and has that mean ε, and the sunlight is AM1.5G. The sphere is far smaller than the wavelength, and a value for a range is a mean over photon energy.", "r²SCAN puts the filled d bands of Ag and Au too high, so any transitions from them begin too low, in a true metal by some tenths of an eV.", "The lowest plasmon is taken as the first energy at which ε₁ rises through zero with an ε₂ under 2, or under 5 if that zero is sharp."], "structure": {"cell": {"a": 6.624, "b": 8.952, "c": 4.6, "beta": 93.27}, "sites": [["Ag", "8j", 0.1341, 0.2817, 0.7513], ["Au", "4i", 0.3331, 0, 0.6923], ["In", "2a", 0, 0, 0]], "relaxed_in": "r²SCAN", "starting_structure": "a calculated one from the Alexandria database"}, "values": {"unscreened_plasma_energy_of_free_electrons_eV": 7.24, "least_unscreened_plasma_energy_over_polarisations_eV": 5.54, "polarisation_of_plasmon_and_onset": "in the direction in which the crystal conducts best", "lowest_plasmon_eV": null, "interband_onset_eV": null, "reflectance_percent": {"450 nm": 64, "550 nm": 76, "633 nm": 76, "650 nm": 76}, "permittivity_at_633_nm": {"ε1": -13, "ε2": 12}, "interband_ε2": {"0.5 eV": 53, "0.75 eV": 21, "1 eV": 12, "1.25 eV": 9.3, "1.5 eV": 15, "2 eV": 11, "3 eV": 4.9, "5 eV": 3.7}, "plasmonic_quality_−ε1/ε2_at_633_nm": 1.1, "colour_CIELAB": {"L*": 89, "a*": -3, "b*": 8, "C*": 9}, "sunlight_absorbed_by_an_opaque_piece_percent": 23, "daylight_through_a_10_nm_film_percent": 36, "width_of_hyperbolic_range_eV": 0.0, "absorption_of_a_small_sphere_in_water_um2_per_um3": {"400 to 700 nm": 28, "700 to 1350 nm": 3.2}, "mean_interband_ε2_from_800_to_2500_nm": 18}, "ground_state": {"method": "r²SCAN", "program": "dft", "energy_above_hull_meV_per_atom": 97, "magnetic_order": "none"}, "notes_on_the_results": {"notes": ["The free electrons' plasma energy is 7.24 eV (8.3 at 41° from a, 7.6 along b and 5.5 at 44° from c). The plasmon is given for light polarised in the direction in which the crystal conducts best. That polarisation's ε₁ first rises through zero at 7.01 eV, but with an ε₂ of 2.2 that is too damped to count as a plasmon. With such a loss a zero counts only if its width is under a fifth of its energy, and this one's width is 5.11 eV. That polarisation has no plasmon up to 22 eV.", "Up to 8 eV, the mean ε₂ of the transitions between bands has a local peak of 15 at 1.5 eV. For light polarised in the direction in which the crystal conducts best, the ε₂ of the transitions between bands is already over 1 at 0.3 eV, the lowest energy that is looked at, so no onset is given.", "At 633 nm, by axis, ε is −17 + 4.1i at 31° from a, −14 + 11i along b and −8.2 + 19i at 34° from c. Depending on the polarisation, the reflectance runs from 63 to 90%, a contrast of 28 points by the unrounded values.", "The absorption of a small sphere of it in water has no strong, clear peak between 0.5 and 5 eV, but rises to 108 μm² per μm³ by 5 eV. The sphere's plasmon needs ε₁ near −3.5 and a small ε₂.", "From 6.16 eV to 7.05 eV, ε₁ is negative for one polarisation and positive for another, and that is the widest of several such stretches. But to count as hyperbolic it has to be larger in size than ε₂ in both, and no such range is 0.05 eV wide. Within that stretch it comes nearest at 6.49 eV, where ε is −0.26 + 2.4i at 39° from a and 0.28 + 2.6i at 42° from c."]}, "run_times": {"this_property": ["r²SCAN single point with independent-particle optics (7 atoms, 490 k-points, 245-point k-mesh for the optics, 106 bands, k·p interpolation between the k-points): 89 s on 4 vCPUs (AMD EPYC)."]}}